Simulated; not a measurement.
{"step": "SiH3OC(CH3)(CHC(CH3)(O))* → acac* + SiH3*", "abbreviations": {"acac": "acetylacetonate, C5H7O2"}, "face": "Cu(111)", "about": "Part of a network of reactions for the thermal atomic layer deposition of Cu on itself. The slab was cut from the crystal at rev-vdW-DF2's lattice (a = 3.608 Å), and is 6.2 Å thick, with its lowest 50% of atoms held. In rev-vdW-DF2's tests of this slab with Cl, CO and an adatom, a finer k-mesh than the energies' moved an energy of adsorption by up to 0.02 eV (1.4%), a wider cell (where the site was the same) by 0.03 eV (2.2%), and more held layers by 0.04 eV (3.0%), where the percentages are of those energies' mean size.", "method": "Plane-wave PAW DFT in our DFT code. rev-vdW-DF2 made the structures and vibrations, from starts that learned potentials proposed, and r²SCAN+rVV10, optB88-vdW and RPBE are single points on those structures. optB88-vdW is close kin to rev-vdW-DF2, so their agreement shows little, and RPBE has no dispersion, so it binds large fragments too weakly. A star marks what is adsorbed. Each fragment is alone in its cell on a clean face, where a film that grows is crowded and rough. Energies are electronic, with no zero-point energy unless they say so. The slab is Cu64, with its lowest 32 atoms held, in a cell of 0.90 nm² by 25 Å, with a dipole correction. Its k-mesh is 2×2 shifted for structures and 4×4 shifted for energies, which are extrapolated from a Gaussian smearing of 0.2 eV. Each energy had a search for lower electronic states. rev-vdW-DF2's also tested for a magnet, and the other methods have spin only where it found one. Wavenumbers are with the slab held still, so by the reduced mass the stretch of a bond to one of its atoms is too low, by up to about half where that atom is much the lighter. Reactants and products are each at their lowest found, and apart, from runs that aren't among those timed here. For a metal complex that any cycle doses, a whole silane, H2, O2, O3 and N2O, that is only among the forms in which it lands from the gas. Free molecules and solids were relaxed in rev-vdW-DF2 too, in cells and meshes of their own, and each method has one cutoff for them and the slab. Atoms count as bonded within 1.22 times the sum of their covalent radii plus 0.1 Å, and hollows of different stacking aren't told apart.", "search": "The learned potential PET-MAD began 18 scans and 40 guesses with the bonds half made, and refined the lowest, which it also tried at 24 other places. Another learned potential climbed from 32 copies of the lowest tops. DFT tried 4 of the lowest paths, and a lower one may exist. Moves between sites and conformers are taken to be faster than the step. One calculator jumped between all these structures, which is the likely cause of any warning on its trajectory's energy.", "known_errors": ["Against 15 barriers of small molecules on Ru, Rh, Ir and NiAl, derived from measurements (three are those of functionals that match molecular beams, one of them RPBE), the mean absolute error was 0.41 eV (46% of the mean size) in rev-vdW-DF2, 0.50 (55%) in r²SCAN+rVV10, 0.35 (39%) in optB88-vdW and 0.16 (18%) in RPBE. On average rev-vdW-DF2 put the 7 from the gas 0.56 eV (77%) too low, the 5 splittings on the surface 0.29 eV (31%) too low and the 3 recombinations 0.28 eV (22%) too high. In rev-vdW-DF2, 29 differences between them of over 0.2 eV (0.87 on average) were 58% off, and 86% had the right sign. So rev-vdW-DF2 missed our pass mark (0.2 eV and 25%, with differences under 50% off and 85% right in sign). RPBE met it. Trends between faces are barely tested. No measured case had a halogen, a precursor or a large ligand, or was on Mo or a silicide.", "A random 162 steps were searched again on PET-MAD alone, about three times as hard and from another seed. In rev-vdW-DF2 its top was over 0.1 eV lower (about 14% of a typical barrier) in 24, and that much higher in 11. Only 10 of the lower ones were converged saddles that lead to the products, and those were at most 0.5 eV lower.", "As a test of the program alone, VASP made r²SCAN+rVV10 single points on the same structures for 1099 steps of smaller fragments without spin. Its barriers differed from our DFT code's by a mean 0.004 eV (0.6% of their mean size), and by at most 0.03."], "outcome": "The top is a saddle that was converged on DFT's forces, with a negative curvature along its mode. DFT relaxations from its two sides gave the structures before and after it. Those could stop at 0.05 eV/Å, so either may be a shelf and no true minimum.", "top_above_the_reactants_eV": {"rev-vdW-DF2": 0.52, "r²SCAN+rVV10": 0.5, "optB88-vdW": 0.54, "RPBE": 0.6, "range": "0.10 eV, 19% of their mean size (0.04 eV without RPBE)"}, "top_above_the_free_molecule_eV": {"rev-vdW-DF2": -0.18, "r²SCAN+rVV10": -0.76, "optB88-vdW": -0.16, "RPBE": 1.46, "range": "2.22 eV, 347% of their mean size (0.60 eV without RPBE)", "signs": "differ, but only by RPBE's"}, "reaction_energy_eV": {"rev-vdW-DF2": 0.03, "r²SCAN+rVV10": -0.09, "optB88-vdW": 0.0, "RPBE": -0.07, "range": "0.12 eV, of values near zero (0.12 eV without RPBE)", "signs": "too near zero to tell"}, "rates": {"about": "By transition-state theory, at kT/h over the highest in free energy of the top and the two sides, with no tunnelling, diffusion or count of equivalent paths. Where two fragments meet, a constant is per site, and is to be multiplied by both coverages. The adsorbate's atoms vibrate harmonically on a rigid slab, with imaginary modes and those under 50 cm⁻¹ raised to that, which understates the entropy of what is loosely bound.", "°C": [200, 300, 400], "forward": {"rev-vdW-DF2_zero_point_change_to_the_top_eV": -0.02, "rev-vdW-DF2_prefactor_over_the_top_at_300_°C_per_s": "2.8e+12", "log10_rate_constant_per_s": {"rev-vdW-DF2": [7.2, 8.1, 8.8], "r²SCAN+rVV10": [7.4, 8.3, 8.9], "optB88-vdW": [6.9, 7.9, 8.6], "RPBE": [6.3, 7.4, 8.2], "range": [1.1, 0.9, 0.7], "range_without_RPBE": [0.5, 0.4, 0.3]}}, "backward": {"rev-vdW-DF2_zero_point_change_to_the_top_eV": -0.01, "rev-vdW-DF2_prefactor_over_the_top_at_300_°C_per_s": "9.7e+11", "log10_rate_constant_per_s": {"rev-vdW-DF2": [6.9, 7.8, 8.4], "r²SCAN+rVV10": [5.9, 6.9, 7.6], "optB88-vdW": [6.3, 7.3, 8.0], "RPBE": [5.0, 6.2, 7.1], "range": [1.9, 1.6, 1.3], "range_without_RPBE": [1.0, 0.9, 0.8]}}, "from_the_gas": {"about": "Of an ideal gas that is trapped at every collision, and then either leaves or takes this step, on 15 sites a nm².", "collisions_per_site_and_s_at_10_Pa": [7100.0, 6400.0, 5900.0], "log10_chance_per_collision": {"rev-vdW-DF2": [-2.7, -3.0, -3.2], "r²SCAN+rVV10": [0.0, 0.0, 0.0], "optB88-vdW": [-2.9, -3.2, -3.4], "RPBE": [-20.1, -17.4, -15.5], "range": [20.1, 17.4, 15.5], "range_without_RPBE": [2.9, 3.2, 3.4]}}}, "in_rev-vdW-DF2": {"apart": {"SiH3OC(CH3)(CHC(CH3)(O))*": "Si to 2 Cu; H to 1 Cu (×2)", "acac*": "O to 2 Cu (×2)", "SiH3*": "Si to 3 Cu; H to 1 Cu"}, "along_the_path": {"before": {"eV_against_the_top_on_the_structures_mesh": -0.54, "parting_O14–Si15_Å": 1.72, "bonded": "O to 1 Cu; Si to 3 Cu; H to 1 Cu (×2)"}, "top": {"eV_against_the_top_on_the_structures_mesh": 0.0, "parting_O14–Si15_Å": 2.44, "bonded": "O to 1 Cu; Si to 3 Cu; H to 1 Cu (×2)"}, "after": {"eV_against_the_top_on_the_structures_mesh": -0.03, "parting_O14–Si15_Å": 2.88, "bonded": "O to 1 Cu; C to 1 Cu; Si to 3 Cu; H to 1 Cu (×2)"}}, "at_the_top": {"bonds_to_the_slab_Å": {"O6–Cu(s)": [2.03], "Si15–Cu(s)": [2.36, 2.41, 2.42], "H17–Cu(s)": [1.73], "H18–Cu(s)": [1.76]}, "own_bonds_Å": {"C1–C5": 1.5, "C5–O6": 1.28, "C5–C7": 1.43, "C7–C9": 1.44, "C9–C10": 1.51, "C9–O14": 1.26, "Si15–H16": 1.49, "Si15–H17": 1.58, "Si15–H18": 1.57}, "bader_charge_e": -0.4, "bader_charges_e": {"C1": 0.0, "C5": 0.76, "O6": -1.13, "C7": -0.16, "C9": 0.85, "C10": -0.01, "O14": -1.15, "Si15": 1.94}, "work_function_eV": {"clean": 5.02, "with_it": 4.53}, "d_band_centre_of_the_bonded_atoms_when_clean_eV": -2.44, "largest_move_of_a_slab_atom_Å": 0.13, "wavenumbers_cm-1": "142i 44 47 74 77 89 96 112 144 157 190 193 234 250 366 395 399 510 522 556 593 605 623 669 758 833 951 974 991 997 1003 1013 1093 1152 1270 1332 1337 1375 1393 1406 1410 1423 1449 1515 1596 1685 2166 2925 2929 2962 2993 2994 3020 3071", "structure_Å": "C1 0.00 0.00 3.51; H2 -0.80 -0.20 4.23; H3 -0.29 0.88 2.90; H4 0.95 0.26 4.00; C5 0.25 -1.16 2.59; O6 1.36 -1.13 1.94; C7 -0.62 -2.29 2.47; H8 -0.09 -3.20 2.17; C9 -1.84 -2.48 3.19; C10 -2.32 -3.89 3.42; H11 -3.36 -3.99 3.07; H12 -1.70 -4.65 2.94; H13 -2.33 -4.08 4.51; O14 -2.57 -1.53 3.60; Si15 -3.86 -0.39 1.89; H16 -4.59 0.09 3.09; H17 -3.98 -1.96 1.77; H18 -2.41 0.22 1.84; Cu(s) 1.40 -1.93 0.06; Cu(s) -3.80 -1.97 0.05; Cu(s) -5.05 0.34 -0.02; Cu(s) -2.45 0.35 0.08"}}, "notes": ["In RPBE the reactant lies above the free molecule at this structure, so that method's rates here mean little."], "doubts": ["Some of these results are doubtful; see the notes after them."], "notes_on_the_results": {"doubts": ["On PET-MAD the molecule broke as it landed in 19 of 112 tries, so it probably also has a faster way to split than this one."]}, "run_times": ["a search for a fragment's poses with the learned potential PET-MAD (82 atoms): 1,259 s on 16 vCPUs (Intel Xeon).", "a search for a step's saddles with the learned potential PET-MAD (82 atoms): 1,431 s on 16 vCPUs (AMD EPYC).", "rev-vdW-DF2 search for a saddle and its ends in our DFT code, with the learned potential PET-MAD choosing the steps, 2 runs (82 atoms): 796 to 2,190 s each on 16 vCPUs (Intel Xeon).", "rev-vdW-DF2 relaxation of a slab in our DFT code (64 atoms): 33 s on 16 vCPUs (AMD EPYC).", "rev-vdW-DF2 single point on a slab in our DFT code, with a search for lower electronic states, 3 runs (64 to 82 atoms): 22 to 440 s each on 16 vCPUs (AMD EPYC, Intel Xeon).", "r²SCAN+rVV10 single point on a slab in our DFT code, with a search for lower electronic states, 2 runs (64 to 82 atoms): 210 to 322 s each on 16 vCPUs (AMD EPYC, Intel Xeon).", "optB88-vdW single point on a slab in our DFT code, with a search for lower electronic states, 2 runs (64 to 82 atoms): 73 to 80 s each on 16 vCPUs (AMD EPYC, Intel Xeon).", "RPBE single point on a slab in our DFT code, with a search for lower electronic states, 2 runs (64 to 82 atoms): 41 to 50 s each on 16 vCPUs (AMD EPYC).", "searches for saddles and their ends with a learned potential, and not DFT (82 atoms): 23 s on one shared H100.", "rev-vdW-DF2 force constants of an adsorbate by finite differences in our DFT code, 3 runs (82 atoms): 530 to 1,838 s each on 16 vCPUs (AMD EPYC, Intel Xeon)."]}